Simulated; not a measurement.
{"formula": "MgCr2O2(PO4)2", "space_group": "P-1", "property": "band gap", "method": {"name": "HSE06, without phonons or spin–orbit coupling", "program": "dft", "known_error": "In our tests on 44 magnetic insulators of 3d metals, HSE06 missed the measured gap, mostly an edge of absorption, by 0.7 eV on average, and was usually too wide."}, "notes": ["The least direct gap is taken within one spin.", "HSE06's band edges were sought on its k-mesh, at points where the ground state's bands lie at or near their edges, and where its own levels pointed to a narrower gap. So a place that symmetry doesn't fix is usually taken from those bands, and is only rough.", "HSE06 can hold up moments and open a false gap in a compound that is really a metal, as many with one d electron or a mixed valence are.", "Coordinates of k are in the reciprocal axes of the conventional cell.", "The remaining notes are on the crystal's structure and ground state.", "r²SCAN+U can choose the wrong magnetic order, or give one to a crystal that really has none."], "values": {"band_gap_eV": 1.22, "gap_type": "indirect", "valence_top_at": "zone-boundary point k = (0, 0.5, −0.5)", "conduction_bottom_at": "zone-boundary point k = (0.5, 0, 0)", "least_direct_gap_eV": 1.63, "least_direct_gap_at": "near k = (0.35, −0.57, 0.09)", "sizes_of_the_largest_moments_within_atomic_spheres_μB": {"Cr": 1.83, "O": 0.16}}, "structure": {"cell": {"a": 5.043, "b": 5.288, "c": 6.925, "alpha": 109.5, "beta": 108.58, "gamma": 93.74}, "sites": [["Mg", "1a", 0, 0, 0], ["Cr", "1c", 0, 0.5, 0], ["Cr", "1g", 0, 0.5, 0.5], ["P", "2i", 0.3645, 0.1478, 0.73], ["O", "2i", 0.0451, 0.3895, 0.2303], ["O", "2i", 0.2399, 0.2345, 0.9166], ["O", "2i", 0.2435, 0.8516, 0.5844], ["O", "2i", 0.3172, 0.3491, 0.6123], ["O", "2i", 0.309, 0.8236, 0.1617]], "relaxed_in": "r²SCAN+U (U = 1 eV on Cr)", "starting_structure": "a calculated one from the Materials Project"}, "ground_state": {"method": "r²SCAN+U", "program": "dft", "energy_above_hull_meV_per_atom": 76, "band_gap_eV": 0.26, "magnetic_order": "ferromagnetic"}, "notes_on_the_results": {"notes": ["Both edges belong to the majority spin.", "The remaining notes are on the crystal's structure and ground state.", "Another structure of this formula, one from the Materials Project in space group P1, lies 40 meV per atom below the crystal."]}, "run_times": {"this_property": ["HSE06 single point with band energies, 4 runs (15 atoms, 48 k-points, spin-polarised): from 39 s (bands at 11 k-points) to 96 s (bands at 7 k-points) on 16 vCPUs, summing to 3.7 min."]}}